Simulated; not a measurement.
{"formula": "RbHCl", "space_group": "P2_1/c", "property": "effective masses", "method": {"name": "r²SCAN+rVV10 without spin–orbit coupling or phonons, as the bare bands' conductivity masses, averaged over each edge's carriers at 300 K", "program": "The DFT code and BoltzTraP2 26.3.1", "known_error": "We have no test on bands as narrow as its holes', whose masses depend strongly on the functional, and whose real carriers often hop as small polarons, while in our tests the electrons' masses of 12 semiconductors were 8% off HSE06's."}, "notes": ["A carrier's mass is the harmonic mean over directions.", "The distance to the next band is the least at one k-point, among the states within 0.1 eV of the edge.", "Coordinates of k are in the reciprocal axes of the conventional cell.", "The remaining notes are on the crystal's structure and ground state.", "The gap in r²SCAN+rVV10 is typically 20 to 30% too narrow, by our tests."], "values": {"electron_mass_mₑ": 0.93, "electron_masses_by_direction_mₑ": {"along b": 0.79, "at 15° from [10−1]": 0.85, "at 19° from [101]": 1.2}, "electron_density_of_states_mass_mₑ": 0.92, "effective_density_of_conduction_states_at_300_K_per_cm3": 2.2e+19, "conduction_bottom_at": "Γ", "distance_to_the_next_conduction_band_eV": 0.28, "hole_mass_mₑ": 4.6, "hole_masses_by_direction_mₑ": {"along b": 3.2, "at 3° from c": 3.5, "at 3° from the normal to the bc plane": 21}, "hole_density_of_states_mass_mₑ": 7.4, "effective_density_of_valence_states_at_300_K_per_cm3": 5e+20, "valence_top_at": "zone-boundary point k = (0.5, 0, 0)", "distance_to_the_next_valence_band_eV": 0.0}, "structure": {"cell": {"a": 8.511, "b": 4.586, "c": 9.183, "beta": 88.58}, "sites": [["Rb", "4e", 0.1924, 0.2471, 0.1214], ["H", "4e", 0.4695, 0.54, 0.979], ["Cl", "4e", 0.1889, 0.7471, 0.3699]], "relaxed_in": "r²SCAN+rVV10", "starting_structure": "a calculated one from the Alexandria database"}, "ground_state": {"method": "r²SCAN+rVV10", "program": "dft", "energy_above_hull_meV_per_atom": 55, "magnetic_order": "none"}, "run_times": {"this_property": ["r²SCAN+rVV10 single point with band energies, 5 runs (12 atoms, 32 k-points): from 10 s (bands at 52 k-points) to 12 s (bands at 253 k-points) on 16 vCPUs, summing to 54 s.", "BoltzTraP2, band interpolation and Boltzmann transport (12 atoms, 13 bands, 560 irreducible k-points): 8 s on 4 vCPUs (AMD EPYC).", "Together these used 15 vCPU-minutes."]}}